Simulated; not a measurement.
{"formula": "SrCuAl3", "space_group": "I4mm", "property": "orbital make-up of the electronic states", "method": {"name": "r²SCAN, with Löwdin's projections of the states", "program": "our DFT code", "known_error": "In our tests on 61 crystals, our DFT code and VASP agreed within 0.05 eV on a centre and 1 point on a share nine times in ten, but another choice of orbitals often changes a share by 10 to 60% of itself, and typically moves a centre by 0.1 eV, or by 0.3 for an early metal's d and 0.7 for a metal's p."}, "notes": ["Our DFT code projects the states on free atoms' orbitals, made orthogonal by Löwdin's method, and our own script averages over energy, so counts and shares are approximate.", "A shell's centre is the mean energy of the middle 80% of its filled states, over all its element's atoms, and its marks are the means around their 10% and 90% points. Its count includes its share of the bonds, so a formally empty shell has one too.", "Energies are from the Fermi level, and states are counted down to −12 eV, or −17 for Al 3p. A shell may have gaps between its marks, so its centre is a mean and needn't be a level. Weight in a distant band can pull a mark far out, and the centre too.", "Densities of states are of both spins, and are converged to about 5%, except beside narrow peaks and in dips. Those at the Fermi level are averaged over about 0.1 eV, so beside a steep edge they take in its tail.", "The rest of the states lies in shells that aren't named, such as most elements' outer s, or in no orbital, as between the atoms. Most metals' empty p shells aren't projected on, so their neighbours' counts and shares take in part of that weight.", "The empty d shell of Sr is projected on for the shares, and not for the counts.", "The d shell of Sr is wide enough to take in part of the neighbours' states, so its weight at the Fermi level can be too high."], "structure": {"cell": {"a": 4.273, "c": 11.083}, "sites": [["Sr", "2a", 0, 0, 0], ["Cu", "2a", 0, 0, 0.3799], ["Al", "2a", 0, 0, 0.6074], ["Al", "4b", 0, 0.5, 0.2588]], "relaxed_in": "r²SCAN", "starting_structure": "a calculated one from the Alexandria database"}, "values": {"filled_shells": {"Cu 3d": {"electrons_per_atom": 9.7, "centre_eV": -3.39, "lower_mark_eV": -3.9, "upper_mark_eV": -2.7}, "Al 3p": {"electrons_per_atom": 2.4, "centre_eV": -2.68, "lower_mark_eV": -6.5, "upper_mark_eV": -0.5}}, "states_at_the_fermi_level_per_eV_per_atom": 0.34, "mean_states_per_eV_per_atom_in_ranges_from_the_fermi_level": {"−1.5 to 0 eV": 0.49, "−0.3 to 0 eV": 0.37, "0 to 0.3 eV": 0.37, "0 to 1.5 eV": 0.28}, "shares_at_the_fermi_level_percent": {"Al 3p": 56, "Sr 4d": 24, "Cu 3d": 5, "the rest": 16}, "states_at_the_fermi_level_per_eV_per_atom_of_its_element": {"Sr 4d": 0.41, "Cu 3d": 0.079, "Al 3p": 0.32}}, "ground_state": {"method": "r²SCAN", "program": "our DFT code", "energy_above_hull_meV_per_atom": 22, "magnetic_order": "none"}, "notes_on_the_results": {"notes": ["Within 1.5 eV of the Fermi level the density of states, per eV and atom and averaged over about 0.1 eV, is highest (0.68) at −1.15 eV. Within 1.5 eV of the Fermi level it is lowest (0.17) at +0.90 eV."]}, "run_times": {"this_property": ["Our DFT code, r²SCAN single point with density of states, 2 runs (5 atoms, 9×9×9 k-mesh, 17×17×17 k-mesh for the density of states): 33 s each on 4 vCPUs (AMD EPYC).", "Of these, the runs added for the analysis of the shells used 2.2 vCPU-minutes.", "Of these, the runs added for the analysis of the Fermi level used 2.2 vCPU-minutes."]}}